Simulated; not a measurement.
{"formula": "Bi2Te3", "space_group": "R-3m", "property": "the electronic and static permittivities, Born charges and optical vibrations at Γ", "method": {"name": "the dielectric response, starting from the crystal as relaxed in RPBE", "program": "our DFT code", "run_in": "RPBE", "as_run": ["Our DFT code calculated the response to a field and the vibrations at Γ by perturbation theory in RPBE, for the relaxed crystal. The k-mesh may be coarse for the vibrations. It wasn't refined further, since a small error in their forces would change the static permittivity by under 4%."], "by_quantity": ["birefringence: RPBE, of the electrons alone, at long wavelengths; in size", "refractive index: RPBE, of the electrons alone, at long wavelengths"], "in_general": "Perturbation theory gives the electronic permittivity and, except in most magnets, the Born charges. Where it can't take the ground state's functional, another stands in. Harmonic vibrations give the ions' part. Against measurements, r²SCAN's electronic permittivity was typically 5% off (HSE06's 2%), at worst 31% high or 66% low, and the top frequency 3%. Across 120 crystals, r²SCAN's static permittivity was typically 4% off below 20, and 21% above. Our DFT code gives the electrons' response and force constants. A repeat uses VASP. Our own scripts take slopes where runs give only forces or Berry phases, impose symmetry and sum rules, find the modes, and apply Gonze and Lee's formulas."}, "notes": ["Our DFT code calculated the response to a field and the vibrations at Γ by perturbation theory in RPBE, for the relaxed crystal. The k-mesh may be coarse for the vibrations. It wasn't refined further, since a small error in their forces would change the static permittivity by under 4%."], "caution": "Some of these results are doubtful; see the notes after them.", "values": {"electronic_permittivity": 14.62, "static_permittivity": 55.9, "refractive_index": 3.824, "birefringence": 2.394, "lowest_optical_vibration_at_Γ_in_cm⁻¹": 33, "highest_vibration_at_Γ_without_the_longitudinal_shift_in_cm⁻¹": 138, "highest_vibration_at_Γ_with_the_longitudinal_shift_in_cm⁻¹": 138}, "structure": {"cell": {"a": 4.486, "c": 39.211}, "sites": [["Bi", "6c", 0, 0, 0.3864], ["Te", "3a", 0, 0, 0], ["Te", "6c", 0, 0, 0.2365]], "relaxed_in": "RPBE", "starting_structure": "a measured one from the Crystallography Open Database"}, "notes_on_the_results": {"notes": ["Electronic permittivity ε∞, with the ions held: 19.82 in the plane of a and b and 4.24 along c, with a mean of 14.62. Well below the gap and above the vibrations, the mean gives a refractive index of 3.824, and the birefringence is 2.394, with the lower index for a field along c. In RPBE, whose gaps are usually too narrow, the least direct gap is only 1.20 eV, and spin–orbit coupling is left out, so the index and the figures that follow from it may be far off.", "Born charges in e, as means over directions: Bi +4.78 (principal values +0.82, +6.76 and +6.76), Te1 −3.83 (principal values −5.21, −5.21 and −1.07), Te2 −2.87 (principal values −4.16, −4.16 and −0.28).", "Static permittivity, with the ions free and the cell held: 81.6 in the plane of a and b and 4.48 along c, with a mean of 55.9. Of the 41.3 that the ions add to the mean, 40.1 comes from the vibration at 55 cm⁻¹ (kinetic energy 58% Te and 42% Bi). The polar vibrations' mean frequency, weighted by what each adds and taken over inverse squares, is 56 cm⁻¹.", "Optical vibrations at Γ, without the longitudinal shift, in cm⁻¹: 33 (×2), 51, 55* (×2), 95* (×2), 99 (×2), 106*, 133*, 138. Those marked * are infrared-active. The lowest one's kinetic energy is 70% Bi and 30% Te, and the highest one's 54% Te and 46% Bi. With the field that a long polar wave brings, the polar vibrations reach 135 cm⁻¹ at most, so the highest frequency is still the 138 of one that isn't polar."], "on_the_method": {"caveats": ["In RPBE, whose gaps are usually too narrow, the least direct gap is only 1.20 eV, and spin–orbit coupling is left out, so the index and the figures that follow from it may be far off.", "Its layers, chains or molecules are all but unbound in this functional, so its volume probably depends on where the relaxation stopped."]}}, "run_times": {"this_calculation": ["Our DFT code, RPBE DFPT Γ-point phonons, permittivity and Born charges with their ground state (5 atoms, 98 k-points, 160-point k-mesh for the field's response in a reduced basis): 7.4 min on 4 vCPUs (Intel Xeon)."]}}